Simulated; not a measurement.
{"reaction": "TaF4(NEtMe) → TaF4(NHMe) + C2H4", "what": "Loss of an alkene from NEtMe in (ethylmethylamido)tetrafluorotantalum, in the gas", "ligands": {"NEtMe": "ethylmethylamido", "NHMe": "methylamido"}, "about": "Each species is calculated as one uncharged molecule in vacuum, in its lowest form found, whatever its form in a real solid, liquid or vapour. Molecules are chosen to fill series, and some have never been made.", "series": ["Loss of an alkene from X in TaF4X, in the gas", "Loss of an alkene from NEtMe in Ta(NEtMe)Z4, in the gas"], "method": {"program": "The DFT code, in Gaussian basis sets, with all electrons and scalar relativity (X2C).", "structures": "Shapes, conformers and spins were searched with the learned potential OrbMol-v2. The lowest few of each spin were then relaxed in PBE0-D3(BJ), which also gave the harmonic vibrations. That used x2c-TZVPPall on C and H, and the energies' basis on other atoms.", "energies": "Single points on those structures, each with a search for lower electronic states, in x2c-TZVPPall (quadruple zeta from K on) with added diffuse functions, and with no counterpoise correction. Open shells are unrestricted, and so is a singlet where that lowers it. Each species has the spin that is lowest in ωB97M-V, which is the main method. ωB97M(2) is a double hybrid.", "CCSD(T)": "On restricted Hartree–Fock orbitals, in x2c-TZVPPall, plus MP2's change on going to x2c-QZVPPall with added diffuse functions. Hf to Hg instead have cc-pwCVTZ-PP and cc-pwCVQZ-PP, with core potentials. The valence is correlated, with any shells just under it, and the rest is frozen. It isn't extrapolated to a complete basis.", "thermal_terms": "An ideal gas at 1 bar, of rigid rotors with PBE0-D3(BJ)'s unscaled harmonic vibrations. The entropy of modes under about 100 cm⁻¹ is damped by Grimme's formula. Only one conformer counts, so entropies and free energies of floppy molecules are rough. All the methods share these terms, and the spin–orbit shift.", "charges_and_bond_orders": "Intrinsic charges and spin populations come from the DFT code's own form of intrinsic atomic orbitals, and bond orders are Wiberg–Mayer indices in similar orbitals.", "spin_orbit_coupling": "Its shift is that of self-consistent two-component PBE0, in a triple-zeta basis with spin–orbit core potentials on heavy atoms. A light degenerate radical has its first-order lowering instead, and a free F, Cl or Br atom has its hydride's shift plus that lowering (an atom's from the DFT code's built-in PBE atom)."}, "check_against_measurements": "This kind of step is unchecked, as the check had no such case. On 16 measured enthalpies of reductive elimination (of H2, CH4, SiH4 or a halogen, mostly from groups 13 and 14), ωB97M-V is off by a mean of 11 kJ/mol (3.7%), and passes the marks that were set beforehand.", "check_of_the_search": "Of 139 random reactions that were searched again, with 2.5 times the effort and other random starts, 0 of 263 species and 2 of 32 saddles came out over 4 kJ/mol lower. The largest fall in a barrier was 41 kJ/mol (13%). The reaction enthalpies moved by a mean of 0.1 kJ/mol (0.04%). That leaves out 1 whose repeat hadn't ended.", "products_less_reactants": {"enthalpy_at_298_K_kJ_per_mol": {"ωB97M-V": 75.7, "PBE0-D3(BJ)": 90.5, "r²SCAN-D4": 82.6, "ωB97M(2)": 80.5, "CCSD(T)": 74.4}, "agreement": "The 5 values agree on its sign. They span 16 kJ/mol, or 21% of ωB97M-V's.", "its_parts_kJ_per_mol": {"ωB97M-V electronic energy": 86.1, "spin–orbit shift": 0.2, "PBE0-D3(BJ) zero-point energy": -13.3, "heating to 298 K": 2.6}, "PBE0-D3(BJ)_entropy_at_298_K_J_per_mol_K": 157, "ωB97M-V_Gibbs_energy_at_1_bar_kJ_per_mol": {"298 K": 29, "500 K": -5, "700 K": -39}, "D3(BJ)_dispersion's_part_of_PBE0's_value_kJ_per_mol": 12.7}, "barrier": {"path": "One step, in the reactant's spin, in which a hydrogen moves from the alkyl group's second carbon to the ligand's donor atom, whose bond to that group breaks. No other mechanism was searched, and one may be faster.", "search": "It's the lowest found in 24 tries with the learned potential OrbMol-v2, refined in PBE0-D3(BJ). It was followed downhill to both sides in PBE0-D3(BJ) too.", "check_against_measurements": "This kind of step is unchecked, as the check had no such case. A check on 9 measured activation energies (of β-hydride elimination from alkyls of B, Al and Ga, and of the decay of SiH4, Si2H6 and GeH4) missed its marks, as only 5 gave a saddle in PBE0. With ωB97M-V added for such saddles, 9 of the same cases give one, and ωB97M-V is off by a mean of 10 kJ/mol (6.3%), and most on Si2H6, whose saddle lies under its products. Its changes between like molecules are 83% off, and too few are clear for a verdict.", "from_the_separate_reactants_to_the_saddle_without_tunnelling": {"enthalpy_at_298_K_kJ_per_mol": {"ωB97M-V": 292.7, "PBE0-D3(BJ)": 287.6, "r²SCAN-D4": 271.5, "ωB97M(2)": 291.6, "CCSD(T)": 292.6}, "agreement": "The 5 values agree on its sign. They span 21 kJ/mol, or 7% of ωB97M-V's.", "its_parts_kJ_per_mol": {"ωB97M-V electronic energy": 314.7, "spin–orbit shift": 0.0, "PBE0-D3(BJ) zero-point energy": -22.9, "heating to 298 K": 0.8}, "PBE0-D3(BJ)_entropy_at_298_K_J_per_mol_K": 4, "ωB97M-V_Gibbs_energy_at_1_bar_kJ_per_mol": {"298 K": 291, "500 K": 290, "700 K": 288}, "D3(BJ)_dispersion's_part_of_PBE0's_value_kJ_per_mol": -1.6}, "saddle_in_PBE0-D3(BJ)": {"imaginary_wavenumber_cm⁻¹": 1388, "breaking": [{"bond": "C–H", "length_Å": 1.257, "order": 0.5}, {"bond": "N–C", "length_Å": 2.346, "order": 0.26}], "forming": [{"bond": "N–H", "length_Å": 1.618, "order": 0.19}], "moving_hydrogen's_intrinsic_charge_e": 0.32, "centre's_intrinsic_charge_e": 2.0, "atoms_Å": "Ta 0.000 0.000 0.000; F -1.751 -0.504 0.598; F 0.270 -1.816 -0.422; F 1.875 0.183 0.084; F -0.082 1.263 1.418; C -3.255 1.227 -1.405; C -2.393 2.113 -0.771; N -0.522 0.912 -1.522; C -0.143 1.506 -2.768; H -2.125 0.711 -1.595; H -3.653 1.482 -2.379; H -3.798 0.509 -0.803; H -1.980 2.971 -1.285; H -2.142 2.005 0.278; H -1.014 1.916 -3.298; H 0.577 2.316 -2.626; H 0.316 0.767 -3.431"}}, "rates": {"method": "Transition-state theory for this one path, with no tunnelling or recrossing. It's capped where the step or its reverse would outrun the collisions of hard spheres 5 Å across. It's the forward rate alone, in the high-pressure limit, so a small molecule at a reactor's pressure can be far slower, and a surface far faster. The rates aren't checked against measurements, and an error of 10 kJ/mol changes one 8-fold at 300 °C. The methods share their entropies, whose error can be tenfold too, and isn't in the spread.", "200 °C": {"log10_of_the_rate_per_s": {"ωB97M-V": -19.0, "PBE0-D3(BJ)": -18.5, "r²SCAN-D4": -16.7, "ωB97M(2)": -18.9, "CCSD(T)": -19.0}, "spread_across_methods_in_powers_of_ten": 2.3, "in_ωB97M-V": {"set_by": "the saddle", "ΔH_kJ_per_mol": 294, "log10_of_the_prefactor_of_exp(−ΔH/RT)_per_s": 13.4}}, "300 °C": {"log10_of_the_rate_per_s": {"ωB97M-V": -13.3, "PBE0-D3(BJ)": -12.8, "r²SCAN-D4": -11.3, "ωB97M(2)": -13.2, "CCSD(T)": -13.3}, "spread_across_methods_in_powers_of_ten": 1.9, "in_ωB97M-V": {"set_by": "the saddle", "ΔH_kJ_per_mol": 294, "log10_of_the_prefactor_of_exp(−ΔH/RT)_per_s": 13.6}}, "400 °C": {"log10_of_the_rate_per_s": {"ωB97M-V": -9.2, "PBE0-D3(BJ)": -8.8, "r²SCAN-D4": -7.6, "ωB97M(2)": -9.1, "CCSD(T)": -9.2}, "spread_across_methods_in_powers_of_ten": 1.6, "in_ωB97M-V": {"set_by": "the saddle", "ΔH_kJ_per_mol": 295, "log10_of_the_prefactor_of_exp(−ΔH/RT)_per_s": 13.7}}}, "species": [{"species": "TaF4(NEtMe)", "name": "(ethylmethylamido)tetrafluorotantalum", "formula": "C3H8F4NTa", "spin": "singlet", "starts_relaxed": {"by the learned potential": 32, "by DFT, until clearly higher": 2}, "in_PBE0-D3(BJ)": {"bonds_to_the_centre": [{"ligand": "F", "count": 2, "distances_Å": {"Ta–F": 1.888}, "bond_order": 0.77, "relaxed_force_constant_N_per_m": 398, "ligand's_intrinsic_charge_e": -0.5}, {"ligand": "F", "count": 2, "distances_Å": {"Ta–F": 1.869}, "bond_order": 0.8, "relaxed_force_constant_N_per_m": 420, "ligand's_intrinsic_charge_e": -0.48}, {"ligand": "NEtMe", "count": 1, "distances_Å": {"Ta–N": 1.919}, "bond_order": 1.15, "relaxed_force_constant_N_per_m": 395, "ligand's_intrinsic_charge_e": -0.13}], "angles_degrees": {"F–Ta–F": [86, 87, 88, 89, 135, 167], "F–Ta–N": [96, 112, 113]}, "centre's_charge_e": {"intrinsic": 2.08, "Bader": 3.1}, "dipole_moment_D": 4.36, "highest_filled_level_eV": -7.91, "orbital_gap_eV": 6.07, "zero_point_energy_kJ_per_mol": 313.8, "entropy_at_298_K_J_per_mol_K": 469, "strongest_harmonic_infrared_bands_[cm⁻¹,km/mol]": [[635, 237], [669, 184], [695, 102], [1027, 82], [3031, 66]], "atoms_Å": "Ta 0.000 0.000 0.000; F -0.659 -1.754 0.234; F 1.530 -0.504 0.948; F -1.714 0.586 0.460; F 0.619 1.772 0.185; C -0.097 -2.191 -3.226; C -0.688 -0.886 -2.730; N 0.236 -0.112 -1.901; C 1.322 0.532 -2.617; H 0.177 -2.829 -2.385; H 0.787 -2.026 -3.842; H -0.831 -2.724 -3.834; H -0.996 -0.252 -3.569; H -1.591 -1.093 -2.150; H 1.909 1.154 -1.941; H 0.919 1.176 -3.405; H 1.990 -0.203 -3.071"}}, {"species": "TaF4(NHMe)", "name": "tetrafluoro(methylamido)tantalum", "formula": "CH4F4NTa", "spin": "singlet", "starts_relaxed": {"by the learned potential": 24, "by DFT, until clearly higher": 1}, "in_PBE0-D3(BJ)": {"bonds_to_the_centre": [{"ligand": "F", "count": 2, "distances_Å": {"Ta–F": 1.879}, "bond_order": 0.79, "relaxed_force_constant_N_per_m": 429, "ligand's_intrinsic_charge_e": -0.48}, {"ligand": "F", "count": 2, "distances_Å": {"Ta–F": 1.863}, "bond_order": 0.8, "relaxed_force_constant_N_per_m": 449, "ligand's_intrinsic_charge_e": -0.47}, {"ligand": "NHMe", "count": 1, "distances_Å": {"Ta–N": 1.937}, "bond_order": 1.14, "relaxed_force_constant_N_per_m": 422, "ligand's_intrinsic_charge_e": -0.19}], "angles_degrees": {"F–Ta–F": [91, 125, 175], "F–Ta–N": [87, 88, 118]}, "centre's_charge_e": {"intrinsic": 2.11, "Bader": 3.12}, "dipole_moment_D": 2.95, "highest_filled_level_eV": -8.23, "orbital_gap_eV": 6.09, "zero_point_energy_kJ_per_mol": 166.4, "entropy_at_298_K_J_per_mol_K": 407, "strongest_harmonic_infrared_bands_[cm⁻¹,km/mol]": [[555, 86], [645, 342], [682, 174], [1142, 107], [3041, 51]], "atoms_Å": "Ta 0.000 0.000 0.000; F -0.117 -0.037 -1.875; F -0.025 0.084 1.879; F 1.329 1.303 -0.079; F 0.318 -1.835 0.048; C -2.807 0.872 -1.008; N -1.842 0.596 0.042; H -2.355 0.684 -1.979; H -3.687 0.232 -0.908; H -3.131 1.915 -0.975; H -2.216 0.751 0.970"}}, {"species": "C2H4", "name": "ethylene", "formula": "C2H4", "smiles": "C=C", "spin": "singlet"}], "run_times": ["search over shapes, conformers and spins, with the learned potential OrbMol-v2, 3 runs (6 to 17 atoms): 14 to 85 s each on 4 vCPUs (AMD EPYC).", "PBE0-D3(BJ) relaxations and vibrations, in the DFT code, 2 runs (11 to 17 atoms): 184 to 632 s each on 8 vCPUs (AMD EPYC).", "single points in four functionals, with PBE0's charges and bond orders, in the DFT code, 3 runs (11 to 17 atoms): 102 to 235 s each on 8 vCPUs (AMD EPYC).", "PBE0-D3(BJ) relaxations and vibrations, in the DFT code (6 atoms): 10 s on 4 vCPUs (AMD EPYC).", "single points in four functionals, with PBE0's charges and bond orders, in the DFT code (6 atoms): 17 s on 4 vCPUs (AMD EPYC).", "PBE0 single points without and with spin–orbit coupling, in the DFT code, 2 runs (17 atoms): 24 to 26 s each on 8 vCPUs (AMD EPYC).", "CCSD(T) in a triple-zeta basis, and MP2 in a quadruple-zeta one, in the DFT code, 2 runs (17 atoms): 481 to 575 s each on 32 vCPUs (AMD EPYC).", "PBE0 single points without and with spin–orbit coupling, in the DFT code, 2 runs (6 to 11 atoms): 3 to 17 s each on 4 vCPUs (AMD EPYC).", "CCSD(T) in a triple-zeta basis, and MP2 in a quadruple-zeta one, in the DFT code (11 atoms): 212 s on 16 vCPUs (AMD EPYC).", "CCSD(T) in a triple-zeta basis, and MP2 in a quadruple-zeta one, in the DFT code (6 atoms): 5 s on 4 vCPUs (AMD EPYC).", "search for the saddle point, with the learned potential OrbMol-v2 (17 atoms): 475 s on 4 vCPUs (AMD EPYC).", "PBE0-D3(BJ) saddle search and vibrations, in the DFT code (17 atoms): 1,547 s on 8 vCPUs (AMD EPYC)."]}